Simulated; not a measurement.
{"film": "amorphous GeS₂", "guest": "Bi", "charge": "0", "method": "Plane-wave PAW DFT in our DFT code, at Γ, in fixed periodic cells with one added atom of the guest. Many starts were proposed by a learned potential, and r²SCAN found every structure here, with a cutoff of 330 eV, coarse grids and a held total spin. Energies are single points at those structures, with a free spin and the program's search for lower electronic states, in r²SCAN, r²SCAN+rVV10 and PBEsol at 570 eV, and in HSE06 and DD-PBE0 at 510 eV. (The cutoffs are smooth, and the program's warnings quote their upper ends, 10% higher.) Another method may prefer another site, spin or path than r²SCAN's. DD-PBE0 is PBE0 with 1/ε∞ of exact exchange, here 0.23. A full shell with a wide gap was tested for a magnetic state only in r²SCAN. There is no spin–orbit coupling, and no thermal or zero-point term. A cell's highest filled and lowest empty Kohn–Sham levels are given where they lie at the guest, shifted for its images, which can put them outside the gap.", "cells": "The film is modelled by 6 periodic cells, with no surface, which were chosen from 10 for a low energy and a wide gap. First a learned NEP potential quenched them from the melt at a median rate of about 0.5 K/ps under 0.3 GPa, and the learned PET-MAD-S 1.6 annealed those. r²SCAN, in an earlier build of our DFT code, then aged each by keeping whichever of over 100 local disturbances lowered it, and r²SCAN+rVV10 relaxed it to zero stress. This record uses 2 of them. ", "check_against_measurements": "This film and charge haven't been checked. In the method's main check, which it missed, singly charged ions' barriers in SiO₂ and As₂Se₃ were about a quarter too low. Six looser comparisons were from 56% too low to 31% too high, and four disputed or doubtful measurements were missed by factors of 2 to 9.", "known_errors": "Cells' barriers scatter by a median 21% of their mean. A missed chain leaves a barrier too high, and a missed site too low. Searched twice as hard from another seed, 11 barriers under 2.8 eV moved by a mean of 7% (37% at worst). Higher ones are usually too high: 11 moved by a mean of 12% (39% at worst), mostly downwards. The RPA, at r²SCAN's structures, differed from 113 full shells' barriers by a mean of 4%, and VASP's r²SCAN from 14 barriers by 1%. In cells four times as large, 9 barriers at charge +1 moved by a mean of 1.4%, and 3 other saddles weren't found again. Real films have rarer and deeper traps, and other defects, than a few small cells do.", "film_alone": {"atoms_in_a_cell": {"Ge": 34, "S": 68}, "density_g_per_cm3": 2.77, "r²SCAN_permittivity_at_Γ_as_a_median_of_three_cells": {"static": 6.29, "optical": 4.33}, "flaws_summed_over_these_cells": {"Ge with 2 bonds": 3, "Ge with 3 bonds": 2}}, "definitions": "A cell's barrier is the highest top on the lowest chain of hops found that takes the guest from its lowest site to a site at least 10 Å away, and counts from the lowest site. The search, in r²SCAN, pulled the guest from the low sites in many directions, ran elastic bands between some of them, converged the saddles that mattered, and relaxed to both sides of each. The other methods were run only at the first site and r²SCAN's one or two highest tops, so they can miss their own highest. It's that atom's own barrier, with no field and no other defect. The charge is the whole cell's, and the barrier has no correction for its images. The film's strain energy is that of its atoms as they stand, with the guest taken away, over the untouched film. Its lasting change compares the last site with the first, each emptied and relaxed. Two of the film's atoms count as bonded up to 0.33 Å over their covalent radii's sum, unless both are Si, Ge, B or P and they share two or more N, O or C neighbours. A bond is listed as broken or made only if their distance also changes by over 0.5 Å, and a metal's contacts with metals, Si or Ge aren't listed.", "this_charge's_mean_energy_over_the_stablest_at_mid-gap_eV": {"r²SCAN": 0.0, "HSE06": 0.0}, "methods_spread_percent_of_r²SCAN's": 29, "methods_agree_on_the_cells'_order": true, "rates": {"about": "log₁₀ of the rate a second of such a move, from each method's mean barrier, with an assumed prefactor of 10¹³ a second, no field, and the film and the charge unchanged. An error of 0.2 eV is 1.5 powers of ten at 400 °C.", "100 °C": {"r²SCAN": -9.0, "r²SCAN+rVV10": -8.9, "PBEsol": -4.8, "HSE06": -11.0, "DD-PBE0": -11.2, "r²SCAN's_slowest_and_fastest_cells": [-11.6, -6.5]}, "400 °C": {"r²SCAN": 0.8, "r²SCAN+rVV10": 0.9, "PBEsol": 3.1, "HSE06": -0.3, "DD-PBE0": -0.4, "r²SCAN's_slowest_and_fastest_cells": [-0.7, 2.2]}}, "by_cell": {"cell 1": {"search": "6 paths that a learned potential proposed, 305 pulls (64 of them drawing together atoms of the film that had lost a bond) and 10 bands met 176 sites and 35 converged saddles, in 13,970 force calls, of which the last 4,130 gained little or nothing.", "r²SCAN": {"lowest_site": {"film's_bonds_changed": {"broken": {"Ge–S": 1}}, "neighbours_Å": "S 2.71, Ge 2.72, S 2.94", "guest's_Bader_charge_e": 0.75, "cell's_moment_μB": 1.0, "guest's_Hirshfeld_moment_μB": 0.66, "highest_filled_level": {"share_on_the_guest": 0.53}, "lowest_empty_level": {"share_on_the_guest": 0.4}, "film's_strain_energy_eV": 1.32, "atoms_within_3.6_Å_of_the_guest_xyz": "S 2.13 -1.12 -1.27; Ge -0.16 -2.64 0.66; S -1.69 0.34 2.39; S 2.17 1.97 1.36; S -0.97 -1.43 -3.06"}, "highest_top": {"distance_from_the_lowest_site_Å": 9.4, "film's_bonds_changed_since_then": {"broken": {"Ge–S": 1}, "made": {"Ge–S": 1}}, "neighbours_Å": "S 2.52, S 2.85, S 3.01", "guest's_Bader_charge_e": 0.95, "cell's_moment_μB": 1.0, "guest's_Hirshfeld_moment_μB": 0.69, "lowest_empty_level": {"share_on_the_guest": 0.55}, "film's_strain_energy_eV": 2.8, "atoms_within_3.6_Å_of_the_guest_xyz": "S 0.94 -2.34 0.04; S -1.85 0.84 2.00; S -0.82 2.35 -1.69; S 1.87 0.36 -2.70"}, "hops": [{"top_eV": 1.06, "neighbours_at_the_top_Å": "S 2.55, S 2.90, Ge 2.91, S 3.11", "next_site_eV": 0.59, "neighbours_there_Å": "S 2.56, S 2.58, Ge 2.96, S 3.12", "guest_moves_Å": 3.2, "film's_largest_move_Å": 2.0, "lesser_sites_passed": 3}, {"top_eV": 1.17, "neighbours_at_the_top_Å": "S 2.61, S 2.67, S 2.68, Ge 3.09", "next_site_eV": 0.65, "neighbours_there_Å": "S 2.57, S 2.64, Ge 3.04", "guest_moves_Å": 4.2, "film's_largest_move_Å": 1.4, "lesser_sites_passed": 2}, {"top_eV": 0.97, "neighbours_at_the_top_Å": "Ge 2.68, S 2.85, S 2.91", "next_site_eV": 0.45, "neighbours_there_Å": "S 2.58, Ge 2.75", "guest_moves_Å": 2.1, "film's_largest_move_Å": 0.5, "lesser_sites_passed": 1}, {"top_eV": 1.77, "neighbours_at_the_top_Å": "S 2.60, Ge 2.81", "next_site_eV": 1.21, "neighbours_there_Å": "S 2.67, Ge 2.86", "guest_moves_Å": 0.7, "film's_largest_move_Å": 1.8}, {"top_eV": 1.82, "neighbours_at_the_top_Å": "S 2.57, S 3.03", "next_site_eV": 1.28, "neighbours_there_Å": "S 2.54, S 2.60", "guest_moves_Å": 4.5, "film's_largest_move_Å": 1.4, "lesser_sites_passed": 2}, {"top_eV": 1.83, "top_is": "a site with next to no barrier beside it", "neighbours_at_the_top_Å": "S 2.52, S 2.85, S 3.01", "next_site_eV": 1.62, "neighbours_there_Å": "S 2.53, S 2.75, Ge 3.01", "guest_moves_Å": 3.2, "film's_largest_move_Å": 0.6, "lesser_sites_passed": 1}], "film's_bonds_changed_at_the_end": {"broken": {"Ge–S": 1}, "made": {"Ge–S": 1}}, "lasting_change_in_the_film_eV": 0.0}}, "cell 2": {"search": "334 pulls and 8 bands met 128 sites and 37 converged saddles, in 12,936 force calls, of which the last 3,841 gained little or nothing.", "r²SCAN": {"lowest_site": {"film's_bonds_changed": "none", "neighbours_Å": "S 2.60, Ge 2.77", "guest's_Bader_charge_e": 0.7, "cell's_moment_μB": 1.0, "guest's_Hirshfeld_moment_μB": 0.75, "highest_filled_level": {"share_on_the_guest": 0.51}, "lowest_empty_level": {"share_on_the_guest": 0.57}, "film's_strain_energy_eV": 0.78, "atoms_within_3.6_Å_of_the_guest_xyz": "S -2.18 1.33 -0.53; Ge 0.94 0.63 -2.52; S 2.68 -1.96 -0.29"}, "highest_top": {"distance_from_the_lowest_site_Å": 5.6, "film's_bonds_changed_since_then": "none", "neighbours_Å": "S 2.60, S 2.69, S 3.05", "guest's_Bader_charge_e": 1.06, "cell's_moment_μB": 1.0, "guest's_Hirshfeld_moment_μB": 0.64, "highest_filled_level": {"share_on_the_guest": 0.49}, "lowest_empty_level": {"share_on_the_guest": 0.39}, "film's_strain_energy_eV": 1.95, "atoms_within_3.6_Å_of_the_guest_xyz": "S -1.61 -1.86 0.86; S -0.89 2.36 0.94; S 1.68 -2.05 1.50; S 0.18 1.02 -3.28"}, "hops": [{"top_eV": 1.12, "neighbours_at_the_top_Å": "S 2.65, S 2.73, S 3.12", "next_site_eV": 0.81, "neighbours_there_Å": "S 2.66, S 2.84, S 2.85", "guest_moves_Å": 5.5, "film's_largest_move_Å": 0.7, "lesser_sites_passed": 2}, {"top_eV": 1.38, "neighbours_at_the_top_Å": "S 2.57, S 2.71, S 3.03", "next_site_eV": 0.63, "neighbours_there_Å": "S 2.58, S 2.73, S 3.04, S 3.11", "guest_moves_Å": 4.8, "film's_largest_move_Å": 1.6, "lesser_sites_passed": 3}, {"neighbours_at_the_top_Å": "S 2.60, S 2.69, S 3.05", "next_site_eV": 1.22, "neighbours_there_Å": "S 2.58, S 2.74, S 2.98", "guest_moves_Å": 4.0, "film's_largest_move_Å": 1.1, "lesser_sites_passed": 2}, {"top_eV": 1.43, "neighbours_at_the_top_Å": "S 2.65, S 2.85, S 2.86", "next_site_eV": 1.16, "neighbours_there_Å": "S 2.73, S 2.75, S 3.03", "guest_moves_Å": 2.9, "film's_largest_move_Å": 0.6, "lesser_sites_passed": 1}, {"top_eV": 1.41, "neighbours_at_the_top_Å": "S 2.76, S 2.79, S 2.96, S 3.01", "next_site_eV": 0.59, "neighbours_there_Å": "S 2.59, S 2.87, S 2.91", "guest_moves_Å": 0.6, "film's_largest_move_Å": 2.3}, {"top_eV": 1.41, "neighbours_at_the_top_Å": "S 2.46, S 2.90, S 3.06", "next_site_eV": 0.9, "neighbours_there_Å": "S 2.56, S 2.90, S 2.94, S 3.12", "guest_moves_Å": 4.4, "film's_largest_move_Å": 2.3, "lesser_sites_passed": 1}], "film's_bonds_changed_at_the_end": {"broken": {"Ge–S": 2}, "made": {"Ge–S": 1}}, "lasting_change_in_the_film_eV": 1.49}}}, "doubts": ["Some of these results are doubtful; see the notes after them."], "notes_on_the_results": {"doubts": ["At the lowest site in cell 2, the guest binds to or undoes a flaw of the cell's own (Ge with 3 bonds), which may hold some of the charge, and may be rarer in a real film.", "In cell 2 the guest leaves the film damaged, so a lower way probably exists, which may be a collective one."]}, "run_times": ["further relaxations at one charge, in r²SCAN at the searches' cutoff, in our DFT code, 2 runs (103 atoms): 219 to 230 s each on one H100.", "a stretch of the search for hops, in r²SCAN at the searches' cutoff, in our DFT code, 4 runs (103 atoms): 967 to 2,510 s each on one H100.", "searches for saddles and their ends with a learned potential, and not DFT, 2 runs (103 atoms): 540 to 594 s each on one shared H100.", "saddles from proposed paths, in r²SCAN at the searches' cutoff, in our DFT code (103 atoms): 273 s on one H100.", "bands that could complete a lower chain, in r²SCAN at the searches' cutoff, in our DFT code, 2 runs (103 atoms): 52 to 113 s each on one H100.", "single points in r²SCAN, with the search for lower states, in our DFT code, 7 runs (102 to 103 atoms): 157 to 2,281 s each on 8 vCPUs (AMD EPYC 9755).", "single points in r²SCAN, then r²SCAN+rVV10, then PBEsol, with the search for lower states, in our DFT code, 6 runs (103 atoms): 425 to 711 s each on 8 vCPUs (AMD EPYC 9755).", "single points in HSE06, then DD-PBE0, with the search for lower states, in our DFT code, 6 runs (103 atoms): 30 to 42 s each on one H100.", "relaxations of the film with the guest taken out, in r²SCAN at the searches' cutoff, in our DFT code, 2 runs (102 atoms): 406 to 732 s each on 4 vCPUs (AMD EPYC 9755)."]}